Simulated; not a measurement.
{"formula": "Ag2AlSnSe4", "space_group": "I-4", "property": "relaxed structure and formation energy", "method": {"name": "r²SCAN+rVV10", "program": "dft"}, "notes": ["A learned potential took the relaxation's first steps, and DFT finished it. No distortion of lower symmetry was looked for, except any that an order of spins or orbitals brings, so the crystal may be unstable against one.", "The values with spin–orbit coupling rest on a further run, with no atom moved and the spins started along c. All the others leave it out.", "The hull is built from a list of measured and predicted phases of these elements, in the same method. Most of those were relaxed by a learned potential and then loosely by DFT, which in a few left the potential's cell as it was.", "In our tests the cohesive energies of 22 transition metals missed by 0.4 eV per atom on average, and a compound carries its elements' errors in proportion.", "The states at the Fermi level are averaged over about 0.1 eV.", "A label such as Ag1 counts that element's sites, in the structure's order.", "The formation energy is relative to fcc Ag, fcc Al, grey Sn and trigonal Se.", "Our list of phases has no other structure of this formula, so none was compared."], "caution": "Some of these results are doubtful; see the notes after them.", "structure": {"cell": {"a": 6.056, "c": 11.731}, "sites": [["Ag", "2a", 0, 0, 0], ["Ag", "2c", 0, 0.5, 0.25], ["Al", "2b", 0, 0, 0.5], ["Sn", "2d", 0, 0.5, 0.75], ["Se", "8g", 0.225, 0.2389, 0.3858]], "relaxed_in": "r²SCAN+rVV10", "before_relaxation": {"source": "a calculated one from the Alexandria database", "space_group": "I-4", "cell": {"a": 6.14, "c": 11.928}, "sites": [["Ag", "2a", 0, 0, 0], ["Ag", "2c", 0, 0.5, 0.25], ["Al", "2b", 0, 0, 0.5], ["Sn", "2d", 0, 0.5, 0.75], ["Se", "8g", 0.2246, 0.2388, 0.3856]]}}, "values": {"formation_energy_eV_per_atom": -0.429, "energy_above_hull_meV_per_atom": 106, "cohesive_energy_eV_per_atom": 3.47, "band_gap_eV": 0.0, "states_at_fermi_level_per_eV_per_atom": 0.33, "unenhanced_sommerfeld_coefficient_mJ_per_K2_per_mol_of_atoms": 0.77, "density_g_per_cm3": 5.23, "volume_Å3_per_atom": 26.89, "magnetic_order": "ferromagnetic", "kind_of_order_is_decided_in_this_method": false, "net_moment_μB_per_formula_unit": 0.78, "formation_energy_with_spin_orbit_eV_per_atom": -0.425, "band_gap_with_spin_orbit_eV": 0.0, "states_at_fermi_level_with_spin_orbit_per_eV_per_atom": 0.33, "dimensions_of_bonding": 3, "is_polar": false, "nearest_neighbours_Å": {"Al–Se": 2.4, "Ag–Se": 2.63, "Sn–Se": 2.72}, "neighbours": {"Ag1": "4 Se at 2.66 Å [AgSe₄ tetrahedron, angles 105 to 119°]", "Ag2": "4 Se at 2.63 Å [AgSe₄ tetrahedron, angles 105 to 112°]", "Al": "4 Se at 2.40 Å [AlSe₄ tetrahedron]", "Sn": "4 Se at 2.72 Å [SnSe₄ tetrahedron]", "Se": "1 Al at 2.40 Å, 2 Ag at 2.63 and 2.66 Å and 1 Sn at 2.72 Å"}, "lowest_mixture_of_other_formulas": [{"formula": "AgAlSe2", "space_group": "I-42d", "share_of_atoms": 0.5, "formation_energy_eV_per_atom": -0.712, "structure_is_from": "the Materials Project"}, {"formula": "AgSnSe2", "space_group": "R-3m", "share_of_atoms": 0.5, "formation_energy_eV_per_atom": -0.357, "structure_is_from": "the Materials Project"}], "energy_above_that_mixture_meV_per_atom": 106}, "notes_on_the_results": {"notes": ["Through its 4 Se, each Ag shares corners with 4 Ag (Ag–Se–Ag 106°), 4 Al and 4 Sn. Through its 4 Se, Al shares corners with 8 Ag and 4 Sn. Through its 4 Se, Sn shares corners with 8 Ag and 4 Al.", "The magnetic order is undecided, since no order with opposed spins was tried. DFT often gives a metal weak moments that the real one lacks, so this one's may not be real."], "on_the_method": {"known_error": "On compounds with a large volume per atom in our tests, it missed measured formation enthalpies by 0.06 eV per atom and volumes by 1.7% on average. Its competing phases and elements may have used any of our builds. Put on one zero, their energies agreed within 0.13 meV per atom in nine of ten, but about one magnetic run in fifty ended in another state."}}, "run_times": {"relaxation_and_ground_state": ["The learned potential PET-MAD, first guess at the structure, which DFT may not use (8 atoms): 13 s on 4 vCPUs (AMD EPYC).", "r²SCAN+rVV10 single point, 4 runs (8 atoms): from 12 s (144 k-points, light settings) to 23 s (144 k-points, spin-polarised, light settings) on 4 vCPUs (AMD EPYC), summing to 72 s.", "r²SCAN+rVV10 single point, 2 runs (8 atoms, 432 k-points): 9 s and 19 s (spin-polarised) on 16 vCPUs (AMD EPYC).", "r²SCAN+rVV10 relaxation, 2 runs (8 atoms, 200 k-points): 11 s (4 steps) and 22 s (spin-polarised, 5 steps) on 16 vCPUs (AMD EPYC).", "r²SCAN+rVV10 single point with band energies, 3 runs (8 atoms, 432 k-points, spin-polarised): from 19 s (bands at 32 k-points) to 34 s (bands at 162 k-points) on 16 vCPUs (AMD EPYC), summing to 79 s.", "r²SCAN+rVV10 single point with density of states (8 atoms, 5×5×5 k-mesh, 10×10×10 k-mesh for the density of states, spin-polarised): 19 s on 16 vCPUs (AMD EPYC).", "r²SCAN+rVV10+SOC single point with density of states (8 atoms, 5×5×5 k-mesh, 10×10×10 k-mesh for the density of states): 51 s on 16 vCPUs (AMD EPYC).", "Together these used 62 vCPU-minutes."]}}